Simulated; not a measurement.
{"material": "amorphous AlBO₃ on InGaP₂", "family": "amorphous insulators on silicon, germanium and other cubic channels", "design": {"channel": "InGaP2", "host": "B", "guest": "Al", "share": 0.5, "nitrogen": 0}, "what": "one cell of amorphous AlBO₃", "formula": "Al26B26O78", "method": "Quenched from the melt with the learned potential PET-MAD, which also gave the vibrations, and relaxed with its cell in r²SCAN (our DFT code). The gap with vibrations is from one snapshot, so its difference from the gap at rest is noisy. A gap is at Γ. It passes over one filled level for every 20 anions, and up to as many empty ones that are spread over fewer than ten atoms. The optical permittivity is from r²SCAN in VASP.", "check_against_measurements": {"summary": "This method failed its check, against internal photoemission from one group on 12 channels and photoemission from seven groups on silicon. Between channels, a change in the insulator's conduction edge over the channel's valence edge was 0.68 eV off (root mean square), where 0.5 was allowed and predicting no change gives 0.70. A change of insulator was 0.69 eV off for electrons, against 0.64, and 0.87 for holes, against 0.92. Without silica, both were about twice as far off as predicting no change. Against internal photoemission, the conduction edges of insulators other than silica lay 0.5 eV too low on silicon, on average, and 0.5 eV too high on germanium. Barriers for holes were 0.7 eV too high on average, and Al₂O₃'s and HfO₂'s on silicon 0.9 to 2.3 eV too high. Nine of the alloy channels weren't compared, SiGe among them. The channel's gap, which the barrier for electrons subtracts, is unchecked, as are the density, the permittivity and the bonds.", "properties": {}}, "caveats": ["By our own rule, a cell is partly crystallised if its cations' strongest Bragg peak is over half a perfect crystal's. Glassy ones have 0.15 to 0.4 of it, and some lie between.", "The hybrid's gaps of these glasses can miss those of real films by about 2 eV either way. Silica's is 9.9 eV against a measured 8.9 (Afanas'ev and Stesmans, 2000)."], "quench_ps": 14.1, "partly_crystallised": false, "density_g_cm3": 2.336, "optical_permittivity_zz": 2.37, "gap_ev": {"r2scan": 5.189, "hse06": 6.335, "dielectric_dependent_pbe0": 8.854, "dielectric_dependent_pbe0_with_vibrations": 8.604}, "cations": {"Al": {"anions_around": 4.423, "median_bond_angstrom": 1.809}, "B": {"anions_around": 3.077, "median_bond_angstrom": 1.377}}, "largest_force_left_ev_angstrom": 0.041, "structure_from_learned_potential": {"lattice_angstrom": [[11.738, 0.0, 0.0], [0.0, 11.738, 0.0], [0.0, 0.0, 11.738]], "sites_fractional": [["B", 0.1902, 0.7235, 0.6112], ["O", 0.866, 0.0204, 0.8021], ["O", 0.7024, 0.8301, 0.4086], ["Al", 0.753, 0.6873, 0.783], ["B", 0.362, 0.1632, 0.5484], ["Al", 0.4915, 0.6159, 0.1722], ["O", 0.4619, 0.3542, 0.3489], ["O", 0.9387, 0.365, 0.9627], ["B", 0.1489, 0.7014, 0.1229], ["O", 0.6662, 0.2103, 0.5227], ["O", 0.3342, 0.0194, 0.8331], ["Al", 0.4374, 0.5205, 0.9214], ["O", 0.4129, 0.3878, 0.9704], ["O", 0.5082, 0.6184, 0.0144], ["B", 0.6759, 0.2939, 0.2439], ["O", 0.4483, 0.684, 0.6721], ["O", 0.0843, 0.7179, 0.5606], ["O", 0.1256, 0.6472, 0.2273], ["Al", 0.7359, 0.0862, 0.4591], ["O", 0.8579, 0.1822, 0.4553], ["O", 0.9524, 0.681, 0.4026], ["O", 0.7047, 0.6095, 0.3576], ["B", 0.4898, 0.6463, 0.5672], ["O", 0.9382, 0.5575, 0.8994], ["O", 0.7135, 0.3371, 0.3432], ["B", 0.1827, 0.9347, 0.3745], ["O", 0.977, 0.0888, 0.5985], ["Al", 0.2292, 0.5371, 0.2554], ["O", 0.8407, 0.5898, 0.5482], ["O", 0.1821, 0.4069, 0.2138], ["Al", 0.7055, 0.8783, 0.9431], ["O", 0.8698, 0.8354, 0.5915], ["Al", 0.8485, 0.9764, 0.1434], ["B", 0.3948, 0.2812, 0.9315], ["B", 0.7583, 0.5339, 0.6057], ["B", 0.9325, 0.4431, 0.8803], ["O", 0.8223, 0.5201, 0.2333], ["B", 0.5519, 0.2263, 0.5372], ["Al", 0.7266, 0.1865, 0.0565], ["O", 0.7494, 0.9982, 0.5903], ["B", 0.6074, 0.6819, 0.9775], ["Al", 0.4401, 0.0988, 0.7635], ["Al", 0.8577, 0.5668, 0.3911], ["O", 0.233, 0.8145, 0.6635], ["B", 0.107, 0.3232, 0.206], ["O", 0.8415, 0.9292, 0.9971], ["O", 0.1269, 0.0123, 0.7909], ["O", 0.1758, 0.99, 0.2665], ["Al", 0.2811, 0.1786, 0.1159], ["O", 0.9098, 0.2851, 0.6073], ["O", 0.38, 0.2243, 0.2109], ["O", 0.7666, 0.2856, 0.1659], ["O", 0.8499, 0.1389, 0.977], ["B", 0.48, 0.8567, 0.2098], ["O", 0.5142, 0.5305, 0.5533], ["Al", 0.8637, 0.3736, 0.261], ["B", 0.417, 0.6088, 0.7523], ["Al", 0.2078, 0.6891, 0.9005], ["B", 0.5907, 0.2797, 0.8639], ["Al", 0.9989, 0.0685, 0.7448], ["Al", 0.2162, 0.0792, 0.9182], ["Al", 0.0997, 0.6981, 0.378], ["O", 0.7062, 0.056, 0.1376], ["O", 0.191, 0.5758, 0.4059], ["O", 0.5672, 0.043, 0.7218], ["Al", 0.239, 0.9142, 0.1447], ["O", 0.5138, 0.3292, 0.5832], ["O", 0.4833, 0.5117, 0.7741], ["O", 0.6608, 0.0643, 0.3347], ["O", 0.8886, 0.4188, 0.4098], ["O", 0.3014, 0.4477, 0.5107], ["B", 0.7863, 0.8813, 0.3502], ["O", 0.9506, 0.063, 0.1926], ["O", 0.8074, 0.8711, 0.239], ["O", 0.4714, 0.1532, 0.4989], ["O", 0.6198, 0.5399, 0.1866], ["Al", 0.7016, 0.9861, 0.7415], ["Al", 0.2381, 0.908, 0.7774], ["B", 0.9834, 0.6299, 0.8168], ["O", 0.6318, 0.3458, 0.7826], ["O", 0.1495, 0.2129, 0.1794], ["O", 0.4716, 0.232, 0.8523], ["O", 0.3507, 0.1558, 0.6603], ["B", 0.4656, 0.2808, 0.2601], ["O", 0.6973, 0.0229, 0.8998], ["O", 0.6395, 0.2512, 0.9617], ["Al", 0.7856, 0.325, 0.4821], ["O", 0.976, 0.2188, 0.786], ["B", 0.927, 0.1779, 0.5509], ["O", 0.0941, 0.6519, 0.8097], ["O", 0.191, 0.6341, 0.0378], ["B", 0.1842, 0.1208, 0.4486], ["O", 0.371, 0.8542, 0.1816], ["O", 0.2369, 0.8299, 0.8999], ["O", 0.3404, 0.6171, 0.8442], ["B", 0.8218, 0.0327, 0.916], ["O", 0.9036, 0.6781, 0.7416], ["B", 0.8259, 0.923, 0.5393], ["O", 0.2717, 0.1899, 0.4797], ["O", 0.9214, 0.4125, 0.7632], ["Al", 0.0705, 0.1073, 0.2574], ["O", 0.8461, 0.9582, 0.4246], ["O", 0.1354, 0.8148, 0.1159], ["Al", 0.9383, 0.707, 0.5746], ["O", 0.3677, 0.567, 0.223], ["O", 0.7148, 0.8342, 0.7952], ["O", 0.0946, 0.1508, 0.9618], ["O", 0.2595, 0.037, 0.0633], ["O", 0.5082, 0.7185, 0.4826], ["O", 0.5731, 0.2599, 0.2087], ["O", 0.7202, 0.4279, 0.5774], ["O", 0.6158, 0.7898, 0.0179], ["O", 0.1768, 0.8222, 0.3778], ["Al", 0.9745, 0.2234, 0.9434], ["Al", 0.4387, 0.4147, 0.4792], ["O", 0.6947, 0.582, 0.6899], ["B", 0.936, 0.3065, 0.7206], ["Al", 0.587, 0.44, 0.6736], ["O", 0.2524, 0.6226, 0.5956], ["Al", 0.6069, 0.727, 0.3757], ["O", 0.5463, 0.9524, 0.2101], ["O", 0.9929, 0.3255, 0.2159], ["O", 0.0902, 0.1599, 0.3952], ["B", 0.7106, 0.554, 0.2512], ["O", 0.5323, 0.7498, 0.243], ["O", 0.6819, 0.6354, 0.905], ["B", 0.6352, 0.0236, 0.2315], ["O", 0.3059, 0.2177, 0.9679], ["B", 0.2465, 0.547, 0.5066], ["O", 0.1987, 0.0036, 0.4663]]}, "structure_after_r2scan": {"lattice_angstrom": [[11.546, -0.029, 0.13], [-0.029, 11.84, -0.415], [0.13, -0.415, 11.616]], "sites_fractional": [["B", 0.1862, 0.7294, 0.6196], ["O", 0.8657, 0.0135, 0.7976], ["O", 0.6974, 0.8364, 0.4009], ["Al", 0.7481, 0.6962, 0.7822], ["B", 0.3597, 0.1621, 0.5576], ["Al", 0.4857, 0.6162, 0.1684], ["O", 0.4629, 0.345, 0.3515], ["O", 0.9206, 0.3796, 0.9508], ["B", 0.1474, 0.6947, 0.1252], ["O", 0.6658, 0.2109, 0.5192], ["O", 0.3292, 0.0282, 0.8432], ["Al", 0.4269, 0.5261, 0.9207], ["O", 0.4009, 0.4001, 0.9754], ["O", 0.5011, 0.6287, 0.0125], ["B", 0.6704, 0.2764, 0.2357], ["O", 0.4541, 0.6837, 0.6757], ["O", 0.0835, 0.7305, 0.5616], ["O", 0.1254, 0.6406, 0.2263], ["Al", 0.7474, 0.0874, 0.4631], ["O", 0.867, 0.1865, 0.465], ["O", 0.9526, 0.6782, 0.4008], ["O", 0.7032, 0.614, 0.3509], ["B", 0.4952, 0.6429, 0.5665], ["O", 0.9294, 0.5647, 0.885], ["O", 0.709, 0.3273, 0.3352], ["B", 0.1829, 0.9344, 0.3747], ["O", 0.9829, 0.075, 0.5923], ["Al", 0.2255, 0.5295, 0.2535], ["O", 0.8412, 0.5872, 0.5423], ["O", 0.1794, 0.3985, 0.2071], ["Al", 0.7001, 0.89, 0.9506], ["O", 0.8597, 0.8349, 0.5881], ["Al", 0.848, 0.9755, 0.1455], ["B", 0.3963, 0.2875, 0.9501], ["B", 0.7633, 0.5298, 0.6036], ["B", 0.9372, 0.4488, 0.8663], ["O", 0.8179, 0.5114, 0.2234], ["B", 0.5502, 0.2262, 0.5352], ["Al", 0.7178, 0.1643, 0.0367], ["O", 0.7499, 0.0029, 0.5916], ["B", 0.5997, 0.6958, 0.9786], ["Al", 0.4391, 0.1023, 0.7721], ["Al", 0.8571, 0.5623, 0.3818], ["O", 0.2299, 0.8162, 0.6852], ["B", 0.1003, 0.3162, 0.1981], ["O", 0.8483, 0.9302, 0.9921], ["O", 0.1163, 0.0163, 0.8139], ["O", 0.1648, 0.9901, 0.2768], ["Al", 0.2758, 0.1638, 0.1387], ["O", 0.9951, 0.2797, 0.5928], ["O", 0.3743, 0.1882, 0.2428], ["O", 0.7584, 0.2692, 0.1524], ["O", 0.8657, 0.1372, 0.9784], ["B", 0.4751, 0.8566, 0.1969], ["O", 0.5218, 0.5281, 0.5501], ["Al", 0.8562, 0.3663, 0.2408], ["B", 0.419, 0.6108, 0.7522], ["Al", 0.2057, 0.6918, 0.9018], ["B", 0.5917, 0.2846, 0.8629], ["Al", 0.9975, 0.0673, 0.738], ["Al", 0.2095, 0.1035, 0.9258], ["Al", 0.1029, 0.7014, 0.3797], ["O", 0.7, 0.0417, 0.1327], ["O", 0.1894, 0.5767, 0.4058], ["O", 0.569, 0.0447, 0.7347], ["Al", 0.244, 0.8905, 0.08], ["O", 0.51, 0.3305, 0.5841], ["O", 0.481, 0.5136, 0.7727], ["O", 0.6728, 0.0614, 0.3358], ["O", 0.8882, 0.4145, 0.3928], ["O", 0.2985, 0.4528, 0.5088], ["B", 0.7879, 0.8802, 0.3446], ["O", 0.9376, 0.0706, 0.2093], ["O", 0.8123, 0.8661, 0.2315], ["O", 0.4677, 0.15, 0.5008], ["O", 0.6157, 0.5425, 0.1764], ["Al", 0.705, 0.9884, 0.7442], ["Al", 0.2322, 0.915, 0.7991], ["B", 0.9778, 0.6395, 0.812], ["O", 0.6302, 0.3506, 0.7831], ["O", 0.1425, 0.2054, 0.2075], ["O", 0.4686, 0.2397, 0.858], ["O", 0.3495, 0.1517, 0.6697], ["B", 0.4621, 0.2576, 0.2712], ["O", 0.7015, 0.0346, 0.9138], ["O", 0.6448, 0.2536, 0.9551], ["Al", 0.7882, 0.3197, 0.4667], ["O", 0.9779, 0.2156, 0.7838], ["B", 0.9776, 0.1712, 0.527], ["O", 0.0898, 0.6681, 0.8116], ["O", 0.196, 0.6307, 0.0331], ["B", 0.1814, 0.1166, 0.4692], ["O", 0.3746, 0.8509, 0.1423], ["O", 0.2407, 0.8366, 0.9243], ["O", 0.3369, 0.6235, 0.8425], ["B", 0.8348, 0.031, 0.9171], ["O", 0.9006, 0.6891, 0.7385], ["B", 0.8274, 0.9249, 0.5386], ["O", 0.2635, 0.1932, 0.498], ["O", 0.965, 0.4115, 0.7514], ["Al", 0.0629, 0.0984, 0.2757], ["O", 0.853, 0.9539, 0.4236], ["O", 0.1279, 0.8064, 0.1222], ["Al", 0.9347, 0.7102, 0.5694], ["O", 0.3649, 0.5598, 0.2198], ["O", 0.706, 0.842, 0.7986], ["O", 0.1112, 0.207, 0.9657], ["O", 0.2324, 0.0359, 0.06], ["O", 0.5067, 0.7124, 0.4827], ["O", 0.5655, 0.2358, 0.2059], ["O", 0.7318, 0.4197, 0.5786], ["O", 0.6049, 0.8052, 0.0221], ["O", 0.1835, 0.8223, 0.3779], ["Al", 0.9732, 0.2432, 0.9434], ["Al", 0.4379, 0.4133, 0.4823], ["O", 0.696, 0.5798, 0.6905], ["B", 0.9801, 0.3015, 0.7075], ["Al", 0.5913, 0.4394, 0.6747], ["O", 0.2472, 0.6285, 0.5999], ["Al", 0.6014, 0.7315, 0.3706], ["O", 0.5365, 0.9535, 0.2224], ["O", 0.9863, 0.325, 0.18], ["O", 0.0732, 0.1534, 0.4282], ["B", 0.7071, 0.5538, 0.2421], ["O", 0.5199, 0.753, 0.2416], ["O", 0.6795, 0.6492, 0.9056], ["B", 0.6325, 0.0199, 0.2347], ["O", 0.327, 0.2143, 0.0033], ["B", 0.2431, 0.5509, 0.5066], ["O", 0.2029, 0.0039, 0.4746]]}, "run_times": ["r²SCAN and HSE06 on the channel's crystal in our DFT code (8 atoms): 85 s on 16 vCPUs (Intel Xeon).", "melt, quench and vibrations of the glass with PET-MAD, 6 runs (130 atoms): 977 to 2,703 s each on 4 vCPUs (AMD EPYC, Intel Xeon).", "r²SCAN relaxation of the glass in our DFT code, 6 runs (130 atoms): 220 to 573 s each on 16 vCPUs (AMD EPYC, Intel Xeon).", "levels of the glass in our DFT code, once with HSE06 and twice with dielectric-dependent PBE0, 6 runs (130 atoms): 246 to 554 s each on 16 vCPUs (AMD EPYC, Intel Xeon).", "melt and quench of the insulator on the channel with PET-MAD, 10 runs (260 atoms): 550 to 1,714 s each on 16 vCPUs (AMD EPYC, Intel Xeon).", "r²SCAN relaxation of the stack in our DFT code, 10 runs (260 atoms): 220 to 495 s each on 16 vCPUs (AMD EPYC, Intel Xeon)."]}